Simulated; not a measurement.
{"formula": "Y6AsP3S2", "space_group": "C2/m", "property": "plasma frequency and Fermi velocity", "method": {"name": "r²SCAN", "program": "The DFT code and BoltzTraP2 26.3.1", "known_error": "In our tests on 28 metals, its plasma frequencies missed the measured ones by 13% in the median and were mostly too high, most of all in the magnets Fe and FeSn, at 1.7 and 2.6 times the measured."}, "notes": ["BoltzTraP2 interpolated the bands from 614 irreducible k-points. The sums over the Fermi surface are at 300 K, without spin–orbit coupling. The plasma frequency is Drude's, unscreened. All electrons are taken to have one mean free path λ, which isn't calculated. Correlations that make electrons heavier are left out."], "structure": {"cell": {"a": 17.447, "b": 3.999, "c": 8.008, "beta": 103.37}, "sites": [["Y", "4i", 0.1645, 0, 0.5883], ["Y", "4i", 0.1683, 0, 0.0783], ["Y", "4i", 0.4986, 0, 0.2537], ["As", "2a", 0, 0, 0], ["P", "2c", 0, 0, 0.5], ["P", "4i", 0.3326, 0, 0.168], ["S", "4i", 0.3318, 0, 0.6637]], "relaxed_in": "r²SCAN", "starting_structure": "a calculated one from the Alexandria database"}, "values": {"plasma_frequency_eV": 4.3, "rms_fermi_velocity_1e5_m_per_s": 8.13, "resistivity_times_mean_free_path_1e-16_ohm_m2": 22.2, "lowest_plasma_frequency_eV": 4.17, "highest_plasma_frequency_eV": 4.37, "resistivity_times_mean_free_path_along_best_axis_1e-16_ohm_m2": 20.9, "resistivity_times_mean_free_path_along_worst_axis_1e-16_ohm_m2": 23.8}, "ground_state": {"method": "r²SCAN", "program": "dft", "energy_above_hull_meV_per_atom": 6, "magnetic_order": "none"}, "notes_on_the_results": {"notes": ["The plasma frequency is 4.37 eV along b, 4.36 at 22° from [101] and 4.17 at 19° from [10−1], with a root mean square of 4.30. On their own k-mesh, these sums have 0.24 states per eV and atom at the Fermi level.", "The resistivity times λ is 20.9 × 10⁻¹⁶ Ω m² along b, 22.1 at 17° from the normal to the ab plane and 23.8 at 17° from a, with a harmonic mean of 22.2."]}, "run_times": {"this_property": ["r²SCAN single point with band energies, 5 runs (12 atoms, 200 k-points): from 12 s (bands at 86 k-points) to 23 s (bands at 320 k-points) on 16 vCPUs (AMD EPYC), summing to 87 s.", "BoltzTraP2, band interpolation and Boltzmann transport, 3 runs (12 atoms, 4 bands): from 5 s (86 irreducible k-points) to 6 s (239 irreducible k-points) on 4 vCPUs (AMD EPYC), summing to 16 s.", "Together these used 24 vCPU-minutes."]}}